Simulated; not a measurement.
{"formula": "Sr2CaZn", "space_group": "P4mm", "property": "plasma frequency and Fermi velocity", "method": {"name": "r²SCAN", "program": "The DFT code and BoltzTraP2 26.3.1", "known_error": "In our tests on 28 metals, its plasma frequencies missed the measured ones by 13% in the median and were mostly too high, most of all in the magnets Fe and FeSn, at 1.7 and 2.6 times the measured."}, "notes": ["BoltzTraP2 interpolated the bands from 140 irreducible k-points. The sums over the Fermi surface are at 300 K, without spin–orbit coupling. The plasma frequency is Drude's, unscreened. All electrons are taken to have one mean free path λ, which isn't calculated. Correlations that make electrons heavier are left out.", "These are the figures of the magnetic order that is given, and can change much with that order."], "structure": {"cell": {"a": 3.911, "c": 10.176}, "sites": [["Sr", "1a", 0, 0, 0], ["Sr", "1b", 0.5, 0.5, 0.3403], ["Ca", "1a", 0, 0, 0.6491], ["Zn", "1b", 0.5, 0.5, 0.8076]], "relaxed_in": "r²SCAN", "starting_structure": "a calculated one from the Alexandria database"}, "values": {"plasma_frequency_eV": 3.08, "rms_fermi_velocity_1e5_m_per_s": 5.13, "resistivity_times_mean_free_path_1e-16_ohm_m2": 29.3, "lowest_plasma_frequency_eV": 2.84, "highest_plasma_frequency_eV": 3.19, "resistivity_times_mean_free_path_along_best_axis_1e-16_ohm_m2": 27.7, "resistivity_times_mean_free_path_along_worst_axis_1e-16_ohm_m2": 33.0, "spin_polarisation_of_current_percent": 3}, "ground_state": {"method": "r²SCAN", "program": "dft", "energy_above_hull_meV_per_atom": null, "magnetic_order": "ferrimagnetic", "kind_of_order_is_decided_in_this_method": false}, "notes_on_the_results": {"notes": ["The plasma frequency is 3.19 eV in the ab plane and 2.84 along c, with a root mean square of 3.08.", "The resistivity times λ is 27.7 × 10⁻¹⁶ Ω m² in the ab plane and 33.0 along c, with a harmonic mean of 29.3.", "The mean plasma frequency is 2.21 eV for the spin of the positive moments and 2.14 eV for the spin of the negative moments, which add in squares. In these sums the two spins have 0.32 and 0.22 states per eV and atom, with root-mean-square velocities of 4.79 and 5.57 × 10⁵ m/s. With one relaxation time, the current's spin polarisation is 3%, in favour of the spin of the positive moments.", "The remaining notes are on the crystal's structure and ground state.", "The magnetic order is undecided, since the lowest states are too close to rank with confidence. The spin density's absolute value adds up to 1.06 μB per formula unit, and the moments within atomic spheres, without their signs, to 0.04. Before it's relaxed, this state lies 8.5 meV per atom below the one without spin. DFT often gives a metal weak moments that the real one lacks, so this one's may not be real.", "The energy above the hull has no value, since the competing phases weren't searched for spins that no one atom holds, which could lower them too."]}, "run_times": {"this_property": ["r²SCAN single point with band energies, 3 runs (4 atoms, 1,352 k-points, spin-polarised): from 3.5 min (bands at 140 k-points) to 5.8 min (bands at 320 k-points) on 4 vCPUs (Intel Xeon), summing to 13 min.", "BoltzTraP2, band interpolation and Boltzmann transport, 2 runs (4 atoms, 8 bands): 7 s (140 irreducible k-points) and 9 s (56 irreducible k-points) on 4 vCPUs (AMD EPYC).", "Together these used 53 vCPU-minutes."]}}